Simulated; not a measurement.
{"formula": "Zr3Zn11", "space_group": "Immm", "property": "optical response and colour of a metal", "method": {"name": "r²SCAN", "program": "dft", "known_error": "In our tests on 21 metals, its reflectance near 633 nm missed the measured one by 4 percentage points in the median, but by 19 to 28 in copper, TiN and AuAl₂, and in an earlier test by 38 in VN."}, "notes": ["The spectrum is that of independent particles, without local fields or spin–orbit coupling. The free electrons' damping isn't calculated, but taken as 0.1 eV. The transitions between bands are smeared by 0.1 eV, and their lifetimes, which would smooth peaks and dips, are left out.", "A reflectance is a flat surface's at normal incidence, and the colour is that of its mirror reflection in daylight. They and ε are means over polarisations. The film is free-standing and has that mean ε, and the sunlight is AM1.5G. The sphere is far smaller than the wavelength, and a value for a range is a mean over photon energy. The dip is the lowest clear local minimum from 390 to 750 nm, and its place is only rough.", "The lowest plasmon is taken as the first energy at which ε₁ rises through zero with an ε₂ under 2, or under 5 if that zero is sharp. The strongest peak of energy loss can lie far higher. Over 8 eV ε₁ often grazes zero, so the plasmon can be many eV wide, and another zero could have counted. Its energy hasn't been tested against measurement."], "values": {"unscreened_plasma_energy_of_free_electrons_eV": 3.23, "least_unscreened_plasma_energy_over_polarisations_eV": 3.03, "polarisation_of_plasmon_and_onset": "along a", "lowest_plasmon_eV": 14.22, "interband_onset_eV": null, "reflectance_percent": {"450 nm": 43, "550 nm": 48, "633 nm": 53, "650 nm": 54}, "permittivity_at_633_nm": {"ε1": -1.4, "ε2": 18}, "dip_in_reflectance": {"wavelength_nm": 430, "reflectance_percent": 43}, "interband_ε2": {"0.5 eV": 68, "0.75 eV": 46, "1 eV": 39, "1.25 eV": 32, "1.5 eV": 23, "2 eV": 17, "3 eV": 14, "5 eV": 13}, "plasmonic_quality_−ε1/ε2_at_633_nm": 0.08, "colour_CIELAB": {"L*": 75, "a*": 2, "b*": 6, "C*": 7}, "sunlight_absorbed_by_an_opaque_piece_percent": 44, "daylight_through_a_10_nm_film_percent": 29, "width_of_hyperbolic_range_eV": 0.0, "absorption_of_a_small_sphere_in_water_um2_per_um3": {"400 to 700 nm": 15, "700 to 1350 nm": 5.6}, "mean_interband_ε2_from_800_to_2500_nm": 40}, "structure": {"cell": {"a": 4.085, "b": 9.048, "c": 11.963}, "sites": [["Zr", "2a", 0, 0, 0], ["Zr", "4i", 0, 0, 0.2956], ["Zn", "2d", 0.5, 0, 0.5], ["Zn", "4h", 0, 0.1847, 0.5], ["Zn", "8l", 0, 0.2804, 0.1413], ["Zn", "8l", 0, 0.3674, 0.3451]], "relaxed_in": "r²SCAN", "starting_structure": "a calculated one from the Alexandria database"}, "ground_state": {"method": "r²SCAN", "program": "dft", "energy_above_hull_meV_per_atom": 14, "magnetic_order": "none"}, "notes_on_the_results": {"notes": ["The free electrons' plasma energy is 3.23 eV (3.6 along a, 3.0 along b and 3.1 along c). The plasmon is given for light polarised along a, where the crystal conducts best. That polarisation's ε₁ first rises through zero at 2.09 eV, but with an ε₂ of 13 that is too damped to count as a plasmon. The lowest zero that is sharp, or has little loss, is the plasmon at 14.22 eV.", "Up to 8 eV, the mean ε₂ of the transitions between bands has a local peak of 17 at 3.8 eV. For light polarised along a, the ε₂ of the transitions between bands is already over 1 at 0.3 eV, the lowest energy that is looked at, so no onset is given. A clear window, in which it stays under 1 just above the plasmon, is looked for only where the plasmon lies under 5 eV.", "At 633 nm, by axis, ε is −0.13 + 16i along a, −6.9 + 21i along b and 2.8 + 17i along c. Depending on the polarisation, it reflects 50% along a, 61% along b and 48% along c, a contrast of 13 points.", "The absorption of a small sphere of it in water has no strong, clear peak between 0.5 and 5 eV, but rises to 40 μm² per μm³ by 5 eV. The sphere's plasmon needs ε₁ near −3.5 and a small ε₂.", "From 1.67 eV to 2.89 eV, ε₁ is negative for one polarisation and positive for another, and that is the widest of several such stretches. But to count as hyperbolic it has to be larger in size than ε₂ in both, and no such range is 0.05 eV wide. Within that stretch it comes nearest at 2.31 eV, where ε is 3.3 + 12i along a, −3.7 + 14i along b and 2.5 + 17i along c."]}, "run_times": {"this_property": ["r²SCAN single point with independent-particle optics (14 atoms, 288 k-points, 144-point k-mesh for the optics, 168 bands, k·p interpolation between the k-points): 2.5 min on 4 vCPUs (AMD EPYC)."]}}